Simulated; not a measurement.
{"formula": "Ba4LaTiNb3O15", "space_group": "P3m1", "property": "band gap", "method": {"name": "HSE06, without phonons or spin–orbit coupling, but for the values that name the coupling", "program": "dft"}, "caution": "The crystal's structure or ground state is in some doubt; see the notes after the results.", "structure": {"cell": {"a": 5.74, "c": 11.538}, "sites": [["Ba", "1a", 0, 0, 0], ["Ba", "1a", 0, 0, 0.3754], ["Ba", "1b", "1/3", "2/3", 0.5874], ["Ba", "1c", "2/3", "1/3", 0.7924], ["La", "1b", "1/3", "2/3", 0.2362], ["Ti", "1b", "1/3", "2/3", 0.9057], ["Nb", "1a", 0, 0, 0.6933], ["Nb", "1c", "2/3", "1/3", 0.1094], ["Nb", "1c", "2/3", "1/3", 0.4725], ["O", "3d", 0.1651, 0.8349, 0.7879], ["O", "3d", 0.4958, 0.5042, 0.9874], ["O", "3d", 0.5002, 0.4998, 0.3921], ["O", "3d", 0.8316, 0.1684, 0.1847], ["O", "3d", 0.8343, 0.1657, 0.5889]], "relaxed_in": "r²SCAN", "starting_structure": "a calculated one from the Alexandria database"}, "values": {"band_gap_eV": 4.17, "gap_type": "indirect, but nearly direct", "valence_top_at": "A", "conduction_bottom_at": "Γ", "least_direct_gap_eV": 4.2, "least_direct_gap_at": "A", "band_gap_with_spin_orbit_eV": 4.15}, "ground_state": {"method": "r²SCAN", "program": "dft", "energy_above_hull_meV_per_atom": 40, "band_gap_eV": 3.18, "magnetic_order": "none"}, "notes_on_the_results": {"notes": ["At their nearest, the two edges' k-points lie 0.27 Å⁻¹ apart.", "The gap with spin–orbit coupling is HSE06's, less the 0.02 eV that the coupling takes from the gap in r²SCAN on this structure.", "The remaining notes are on the crystal's structure and ground state.", "Another structure of this formula, one from the Materials Project in space group P3m1 too but with its atoms arranged differently, lies 25 meV per atom below the crystal."], "on_the_method": {"known_error": "In our tests on 35 oxides of early transition metals to which it gave over 4 eV, HSE06's gap was always wider than the measured one, mostly an edge of absorption, by 1.0 eV on average."}}, "run_times": {"this_property": ["HSE06 single point with band energies (24 atoms, 36 k-points, bands at 4 k-points): 57 s on 16 vCPUs (AMD EPYC).", "r²SCAN+SOC single point with band energies (24 atoms, 36 k-points, with a search for the band edges over many further k-points): 88 s on 16 vCPUs (AMD EPYC).", "Together these used 39 vCPU-minutes.", "Of these, the runs added for a study of the band edges with spin–orbit coupling (methods run: r²SCAN+SOC) used 23 vCPU-minutes.", "A calculation may also rest on runs that weren't added for it."]}}